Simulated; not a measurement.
{"formula": "(H3O)In(HPO3)2", "space_group": "P6_3mc", "property": "orbital make-up of the electronic states", "method": {"name": "r²SCAN+rVV10, with Löwdin's projections of the states", "program": "our DFT code", "known_error": "In our tests on 61 crystals, our DFT code and VASP agreed within 0.05 eV on a centre and 1 point on a share nine times in ten, but another choice of orbitals often changes a share by 10 to 60% of itself, and typically moves a centre by 0.1 eV, or by 0.3 for an early metal's d and 0.7 for a metal's p."}, "notes": ["Our DFT code projects the states on free atoms' orbitals, made orthogonal by Löwdin's method, and our own script averages over energy, so counts and shares are approximate.", "A shell's centre is the mean energy of the middle 80% of its filled states, over all its element's atoms, and its marks are the means around their 10% and 90% points. Its count includes its share of the bonds, so a formally empty shell has one too.", "Energies are from the valence-band top, and states are counted down to −12 eV, or −17 for In 5s. A shell may have gaps between its marks, so its centre is a mean and needn't be a level. Weight in a distant band can pull a mark far out, and the centre too.", "The shares of the highest filled and the lowest empty state are means over any states that are degenerate with them. Those within 0.3 eV can differ, since a flatter band nearby can outweigh that state.", "The rest of the states lies in shells that aren't named, such as most elements' outer s, or in no orbital, as between the atoms.", "These states are calculated without spin–orbit coupling, which would split In 5p.", "The remaining notes are on the crystal's structure and ground state.", "The gap in r²SCAN+rVV10 is typically 20 to 30% too narrow, by our tests."], "caution": "Some of these results are doubtful; see the notes after them.", "structure": {"cell": {"a": 5.52, "c": 12.239}, "sites": [["In", "2b", "1/3", "2/3", 0], ["H", "2a", 0, 0, 0.0477], ["H", "2b", "1/3", "2/3", 0.7421], ["H", "6c", 0.2346, 0.7654, 0.3335], ["P", "2a", 0, 0, 0.4336], ["P", "2b", "1/3", "2/3", 0.6285], ["O", "2b", "1/3", "2/3", 0.3091], ["O", "6c", 0.1515, 0.8485, 0.8916], ["O", "6c", 0.4858, 0.5142, 0.5941]], "relaxed_in": "r²SCAN+rVV10", "starting_structure": "a measured one from the Crystallography Open Database"}, "values": {"filled_shells": {"In 5s": {"electrons_per_atom": 0.5, "centre_eV": -6.93, "lower_mark_eV": -9.0, "upper_mark_eV": -3.4}, "In 5p": {"electrons_per_atom": 0.8, "centre_eV": -4.89, "lower_mark_eV": -7.7, "upper_mark_eV": -1.9}, "H 1s": {"electrons_per_atom": 0.6, "centre_eV": -6.08, "lower_mark_eV": -10.0, "upper_mark_eV": -1.0}, "P 3p": {"electrons_per_atom": 1.5, "centre_eV": -5.34, "lower_mark_eV": -7.4, "upper_mark_eV": -3.1}, "O 2p": {"electrons_per_atom": 5.0, "centre_eV": -3.32, "lower_mark_eV": -8.4, "upper_mark_eV": -0.8}}, "shares_within_0.3_eV_of_the_valence_band_top_percent": {"O 2p": 99, "the rest": 1}, "shares_within_0.3_eV_of_the_conduction_band_bottom_percent": {"In 5s": 44, "H 1s": 11, "P 3p": 8, "O 2p": 7, "In 5p": 4, "the rest": 27}, "shares_of_the_highest_filled_state_percent": {"O 2p": 99, "the rest": 1}, "shares_of_the_lowest_empty_state_percent": {"In 5s": 43, "H 1s": 10, "In 5p": 6, "P 3p": 6, "O 2p": 5, "the rest": 29}}, "ground_state": {"method": "r²SCAN+rVV10", "program": "our DFT code", "energy_above_hull_meV_per_atom": 55, "magnetic_order": "none"}, "notes_on_the_results": {"notes": ["What a shell has below the lowest energy that is counted, as in the 2s bands of N, O and F, is left out, so its count can be short. That limit may run through a band here, so the marks and centres of H 1s may depend on it.", "The remaining notes are on the crystal's structure and ground state.", "Its cell's c ends 7% shorter than in the measured structure from which it began. The calculation leaves out thermal and zero-point expansion."]}, "run_times": {"this_property": ["Our DFT code, r²SCAN+rVV10 single point with density of states (30 atoms, 108 k-points, 720-point k-mesh for the density of states): 29 s on 16 vCPUs (AMD EPYC)."]}}